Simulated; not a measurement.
{"formula": "HfSnGe2O7", "space_group": "C2", "property": "elastic stiffness", "method": {"name": "r²SCAN, from the stresses under small strains with the atoms relaxed, at 0 K", "program": "dft", "known_error": "In our tests of r²SCAN on semiconductors and insulators without moments, the bulk modulus was typically 6% from the measured one (167 crystals), and the shear modulus 4%, mostly too high (57)."}, "notes": ["The values leave out spin–orbit coupling.", "The remaining notes are on the crystal's structure and ground state.", "The gap in r²SCAN is typically 20 to 30% too narrow, by our tests."], "caution": "Some of these results are doubtful; see the notes after them.", "values": {"bulk_modulus_GPa": null, "shear_modulus_GPa": null, "young_modulus_GPa": null, "poisson_ratio": null, "elastically_stable": null, "elastic_constants_GPa": null, "density_g_per_cm3": 6.18}, "structure": {"cell": {"a": 7.192, "b": 8.66, "c": 4.863, "beta": 100.42}, "sites": [["Hf", "2a", 0, 0, 0], ["Sn", "2a", 0, 0.4011, 0], ["Ge", "4c", 0.2193, 0.6819, 0.4315], ["O", "2b", 0, 0.6144, 0.5], ["O", "4c", 0.1253, 0.1972, 0.2472], ["O", "4c", 0.1869, 0.8484, 0.2246], ["O", "4c", 0.1981, 0.0314, 0.7528]], "relaxed_in": "r²SCAN", "starting_structure": "a calculated one from the Open Quantum Materials Database"}, "ground_state": {"method": "r²SCAN", "program": "dft", "energy_above_hull_meV_per_atom": 90, "magnetic_order": "none"}, "notes_on_the_results": {"notes": ["A strain of about 1% moves atoms by up to 0.18 Å, too far for the stresses to be taken as linear in it, so there are no reliable elastic constants. The crystal is very soft along that motion, or unstable. Atoms of the site O1, counting that element's sites in the structure's order, move furthest, one of them roughly along c, under the strain ε₅ = +1.5%, ε₆ = −1.5% (x along a and y in the plane of a and b).", "A linear fit to the stresses all the same gives, in GPa, C₁₁ = 222, C₁₂ = 41.1, C₁₃ = 87.8, C₂₂ = 108, C₂₃ = 85.1, C₃₃ = 195, C₄₄ = 35.3, C₅₅ = 73.8, C₆₆ = 27.2, C₁₅ = −6.7, C₂₅ = 23.1, C₃₅ = 17.6, C₄₆ = −19.6 (atoms relaxed under strains of about 1%, x along a and y in the plane of a and b). Hill's mean of those gives a bulk modulus of 96.1 GPa and a shear modulus of 38.3 GPa. These numbers may be far off, and don't count as results."]}, "run_times": {"this_property": ["r²SCAN relaxation in a fixed cell for the elastic constants, 8 runs (11 atoms, 147 k-points): from 17 s (5 steps) to 44 s (9 steps) on 16 vCPUs (AMD EPYC), summing to 4.1 min."]}}